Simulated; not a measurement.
{"formula": "TlCoCrCl6", "space_group": "C2", "property": "effective masses", "method": {"name": "r²SCAN+U+rVV10 without spin–orbit coupling or phonons, as the bare bands' conductivity masses, averaged over each edge's carriers at 300 K", "program": "The DFT code and BoltzTraP2 26.3.1"}, "notes": ["A carrier's mass is the harmonic mean over directions.", "The distance to the next band is the least at one k-point, among the states within 0.1 eV of the edge.", "A density-of-states mass is that of one band with both spins which would hold as many carriers.", "Spin–orbit coupling on its heavy atoms can change the masses markedly.", "The moments are held in their order, which a real crystal may have lost at 300 K. Another order, even of nearly the same energy, can halve or double a heavy mass.", "These masses can depend strongly on the U, and with the same U two codes differed by a quarter in one of our tests. Real carriers in such a crystal may hop as small polarons, which are left out.", "Coordinates of k are in the reciprocal axes of the conventional cell.", "The remaining notes are on the crystal's structure and ground state.", "The crystal's structure is within 0.1 Å of space group P312.", "In our tests on five chlorides and bromides, the gap in r²SCAN with a U was up to 1.5 eV too narrow.", "r²SCAN+U+rVV10 can choose the wrong magnetic order, or give one to a crystal that really has none.", "With a U, an order of the d orbitals can distort a crystal far more than it really does."], "caution": "Some of these results are doubtful; see the notes after them.", "structure": {"cell": {"a": 6.193, "b": 10.779, "c": 7.047, "beta": 90.08}, "sites": [["Tl", "2a", 0, 0, 0], ["Co", "2b", 0, 0.3332, 0.5], ["Cr", "2b", 0, 0.6662, 0.5], ["Cl", "4c", 0.1296, 0.5049, 0.6948], ["Cl", "4c", 0.1745, 0.8144, 0.6935], ["Cl", "4c", 0.1891, 0.1799, 0.6919]], "relaxed_in": "r²SCAN+U+rVV10 (U = 2.3 eV on Co and 1 eV on Cr)", "starting_structure": "a calculated one from the Alexandria database"}, "values": {"electron_mass_mₑ": 3.3, "electron_masses_by_direction_mₑ": {"along c": 2.4, "along a": 3.6, "along b": 4.6}, "electron_density_of_states_mass_mₑ": 2.8, "effective_density_of_conduction_states_at_300_K_per_cm3": 1.2e+20, "conduction_bottom_at": "near k = (0.66, 0, −0.39)", "distance_to_the_next_conduction_band_of_its_spin_eV": 0.09, "distance_to_the_conduction_bottom_of_the_other_spin_eV": 1.28, "hole_mass_mₑ": 0.98, "hole_masses_by_direction_mₑ": {"along c": 0.63, "along b": 1.4, "along a": 1.4}, "hole_density_of_states_mass_mₑ": 1.0, "effective_density_of_valence_states_at_300_K_per_cm3": 2.5e+19, "valence_top_at": "near k = (0.31, 1, 0.18)", "distance_to_the_next_valence_band_of_its_spin_eV": 0.53, "distance_to_the_valence_top_of_the_other_spin_eV": 0.22}, "ground_state": {"method": "r²SCAN+U+rVV10", "program": "dft", "energy_above_hull_meV_per_atom": 41, "magnetic_order": "ferrimagnetic"}, "notes_on_the_results": {"notes": ["The remaining notes are on the crystal's structure and ground state.", "The crystal's relaxation began in space group P312 with 9 atoms in the primitive cell, and didn't keep that symmetry."], "on_the_method": {"known_error": "We have no test on magnets or on bands as narrow as its electrons', whose masses depend strongly on the functional and the U, and whose real carriers often hop as small polarons."}}, "run_times": {"this_property": ["r²SCAN+U+rVV10 single point with band energies, 6 runs (9 atoms, 160 k-points, spin-polarised): from 12 s (bands at 2 k-points) to 67 s (bands at 271 k-points) on 16 vCPUs, summing to 3.5 min.", "BoltzTraP2, band interpolation and Boltzmann transport (9 atoms, 6 bands, 563 irreducible k-points): 5 s on 4 vCPUs (AMD EPYC).", "Together these used 57 vCPU-minutes."]}}